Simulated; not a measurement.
{"formula": "Pt4Zn5Ga2", "space_group": "P2/m", "property": "relaxed structure and formation energy", "method": {"name": "r²SCAN", "program": "our DFT code", "known_error": "On alloys and other crystals with few anions or none in our tests, it missed measured formation enthalpies by 0.05 eV per atom and volumes by 1.5% on average. Its competing phases and elements may have used any of our builds. Put on one zero, their energies agreed within 0.13 meV per atom in nine of ten, but about one magnetic run in fifty ended in another state."}, "notes": ["DFT took every step of the relaxation. No distortion of lower symmetry was looked for, except any that an order of spins or orbitals brings, so the crystal may be unstable against one.", "The values with spin–orbit coupling rest on a further run, with no atom moved. All the others leave it out. In our tests on six compounds, our DFT code and VASP differed by 0.01 eV per atom on average in the coupling's effect on the formation energy.", "The hull is built from a list of measured and predicted phases of these elements, in the same method. Most of those were relaxed by a learned potential and then loosely by DFT, which in a few left the potential's cell as it was.", "In our tests the cohesive energies of 22 transition metals missed by 0.4 eV per atom on average, and a compound carries its elements' errors in proportion.", "The states at the Fermi level are averaged over about 0.1 eV.", "A label such as Pt1 counts that element's sites, in the structure's order.", "The formation energy is relative to fcc Pt, hcp Zn and α-Ga.", "Our list of phases has no other structure of this formula, so none was compared."], "caution": "Some of these results are doubtful; see the notes after them.", "structure": {"cell": {"a": 8.251, "b": 2.749, "c": 8.438, "beta": 112.65}, "sites": [["Pt", "2m", 0.1797, 0, 0.6476], ["Pt", "2m", 0.2716, 0, 0.1904], ["Zn", "1b", 0, 0.5, 0], ["Zn", "2n", 0.1033, 0.5, 0.3557], ["Zn", "2n", 0.2895, 0.5, 0.9313], ["Ga", "2n", 0.4495, 0.5, 0.6725]], "relaxed_in": "r²SCAN", "before_relaxation": {"source": "a calculated one from the Alexandria database", "space_group": "P2/m", "cell": {"a": 8.317, "b": 2.777, "c": 8.472, "beta": 112.05}, "sites": [["Pt", "2m", 0.1806, 0, 0.6482], ["Pt", "2m", 0.2728, 0, 0.1922], ["Zn", "1b", 0, 0.5, 0], ["Zn", "2n", 0.1007, 0.5, 0.3549], ["Zn", "2n", 0.2952, 0.5, 0.9328], ["Ga", "2n", 0.4487, 0.5, 0.6626]]}}, "values": {"formation_energy_eV_per_atom": -0.478, "energy_above_hull_meV_per_atom": 91, "cohesive_energy_eV_per_atom": 3.73, "band_gap_eV": 0.0, "states_at_fermi_level_per_eV_per_atom": 0.25, "unenhanced_sommerfeld_coefficient_mJ_per_K2_per_mol_of_atoms": 0.59, "density_g_per_cm3": 11.72, "volume_Å3_per_atom": 16.06, "magnetic_order": "none", "formation_energy_with_spin_orbit_eV_per_atom": -0.457, "band_gap_with_spin_orbit_eV": 0.0, "states_at_fermi_level_with_spin_orbit_per_eV_per_atom": 0.26, "dimensions_of_bonding": 3, "is_polar": false, "nearest_neighbours_Å": {"Pt–Ga": 2.54, "Pt–Zn": 2.59}, "neighbours": {"Pt1": "2 Ga at 2.56 Å, 6 Zn (2 at 2.60, 2 at 2.68 and 2 at 2.70 Å) and 3 Pt (2 at 2.75 and 1 at 3.05 Å)", "Pt2": "2 Ga at 2.54 Å, 6 Zn (2 at 2.59, 2 at 2.63 and 2 at 2.69 Å) and 2 Pt at 2.75 Å", "Zn1": "4 Pt at 2.59 Å and 6 Zn (2 at 2.67, 2 at 2.75 and 2 at 2.79 Å)", "Zn2": "6 Pt (2 at 2.68, 2 at 2.69 and 2 at 2.70 Å), 4 Zn (2 at 2.75, 1 at 2.79 and 1 at 3.21 Å) and 1 Ga at 3.07 Å", "Zn3": "4 Pt (2 at 2.60 and 2 at 2.63 Å), 5 Zn (1 at 2.67, 2 at 2.75 and 2 at 3.21 Å) and 2 Ga at 2.95 and 3.21 Å", "Ga": "4 Pt (2 at 2.54 and 2 at 2.56 Å), 2 Ga at 2.75 Å and 3 Zn (1 at 2.95, 1 at 3.07 and 1 at 3.21 Å)"}, "lowest_mixture_of_other_formulas": [{"formula": "Pt7Zn12", "space_group": "Pbam", "share_of_atoms": 0.691, "formation_energy_eV_per_atom": -0.542, "structure_is_from": "the Materials Project"}, {"formula": "PtGa2", "space_group": "Fm-3m", "share_of_atoms": 0.218, "formation_energy_eV_per_atom": -0.63, "structure_is_from": "the Materials Project"}, {"formula": "Pt2ZnGa2", "space_group": "P-3m1", "share_of_atoms": 0.091, "formation_energy_eV_per_atom": -0.633, "structure_is_from": "Alexandria"}], "energy_above_that_mixture_meV_per_atom": 91, "lower_form_from_a_second_start": {"space_group": "P2/m", "cell": {"a": 8.63, "b": 2.755, "c": 8.143, "beta": 120.5}, "sites": [["Pt", "2m", 0.2321, 0, 0.7074], ["Pt", "2m", 0.2737, 0, 0.2643], ["Zn", "1b", 0, 0.5, 0], ["Zn", "2n", 0.0564, 0.5, 0.3638], ["Zn", "2n", 0.3212, 0.5, 1.0088], ["Ga", "2n", 0.4211, 0.5, 0.6071]]}}, "notes_on_the_results": {"notes": ["Started from a learned potential's guess instead, DFT relaxes the crystal into another form, with space group P2/m and 15.17 Å³ per atom, which is 6 meV per atom lower, and which the energy above the hull doesn't count.", "Neighbours in that form: Pt1 has 2 Ga at 2.56 Å, 6 Zn (2 at 2.57, 2 at 2.64 and 2 at 2.78 Å) and 2 Pt at 2.76 Å. Pt2 has 6 Zn (2 at 2.64, 2 at 2.69 and 2 at 2.76 Å), 4 Ga (2 at 2.67 and 2 at 2.78 Å) and 2 Pt at 2.76 Å. Zn1 has 4 Pt at 2.64 Å and 6 Zn (2 at 2.74, 2 at 2.75 and 2 at 2.76 Å). Zn2 has 6 Pt (2 at 2.64, 2 at 2.76 and 2 at 2.78 Å), 1 Ga at 2.74 Å and 5 Zn at 2.75 to 3.13 Å. Zn3 has 4 Pt (2 at 2.57 and 2 at 2.69 Å), 5 Zn (3 at 2.74 to 2.76 and 2 at 3.13 to 3.16 Å) and 1 Ga at 2.77 Å. Ga has 6 Pt (2 at 2.56, 2 at 2.67 and 2 at 2.78 Å), 3 Ga (1 at 2.70 and 2 at 2.76 Å) and 2 Zn at 2.74 and 2.77 Å.", "The other values and the later notes are of the crystal, and not of that form.", "No lower state came from starting with parallel spins."]}, "run_times": {"relaxation_and_ground_state": ["The learned potential PET-MAD, first guess at the structure, which DFT may not use (11 atoms): 15 s on 4 vCPUs (AMD EPYC).", "Our DFT code, r²SCAN single point, 4 runs (11 atoms): from 8 s (192 k-points, light settings) to 10 s (70 k-points, spin-polarised) on 4 vCPUs (AMD EPYC), summing to 36 s.", "Our DFT code, r²SCAN single point, 6 runs (11 atoms): from 7 s (210 k-points, spin-polarised, light settings) to 18 s (540 k-points) on 16 vCPUs, summing to 66 s.", "Our DFT code, r²SCAN relaxation, 6 runs (11 atoms): from 8 s (90 k-points, 5 steps) to 32 s (528 k-points, 6 steps) on 16 vCPUs, summing to 96 s.", "Our DFT code, r²SCAN single point with band energies (11 atoms, 240 k-points, bands at 361 k-points): 15 s on 16 vCPUs (AMD EPYC).", "Our DFT code, r²SCAN single point with density of states (11 atoms, 120 k-points, 960-point k-mesh for the density of states): 29 s on 16 vCPUs (Intel Xeon).", "Our DFT code, r²SCAN+SOC single point with density of states (11 atoms, 120 k-points, 960-point k-mesh for the density of states): 35 s on 16 vCPUs (AMD EPYC).", "Together these used 68 vCPU-minutes."]}}